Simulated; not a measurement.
{"formula": "YZn2Ge2", "space_group": "Cmcm", "property": "plasma frequency and Fermi velocity", "method": {"name": "r²SCAN", "program": "The DFT code and BoltzTraP2 26.3.1", "known_error": "In our tests on 28 metals, its plasma frequencies missed the measured ones by 13% in the median and were mostly too high, most of all in the magnets Fe and FeSn, at 1.7 and 2.6 times the measured."}, "notes": ["BoltzTraP2 interpolated the bands from 1368 irreducible k-points. The sums over the Fermi surface are at 300 K, without spin–orbit coupling. The plasma frequency is Drude's, unscreened. All electrons are taken to have one mean free path λ, which isn't calculated. Correlations that make electrons heavier are left out."], "values": {"plasma_frequency_eV": 4.88, "rms_fermi_velocity_1e5_m_per_s": 8.05, "resistivity_times_mean_free_path_1e-16_ohm_m2": 17.8, "lowest_plasma_frequency_eV": 3.34, "highest_plasma_frequency_eV": 5.63, "resistivity_times_mean_free_path_along_best_axis_1e-16_ohm_m2": 14.1, "resistivity_times_mean_free_path_along_worst_axis_1e-16_ohm_m2": 30.7}, "structure": {"cell": {"a": 3.975, "b": 23.236, "c": 3.976}, "sites": [["Y", "4c", 0, 0.1495, 0.25], ["Zn", "4c", 0, 0.5398, 0.25], ["Zn", "4c", 0, 0.9622, 0.25], ["Ge", "4c", 0, 0.3893, 0.25], ["Ge", "4c", 0, 0.7505, 0.25]], "relaxed_in": "r²SCAN", "starting_structure": "a calculated one from the Alexandria database"}, "ground_state": {"method": "r²SCAN", "program": "dft", "energy_above_hull_meV_per_atom": 82, "magnetic_order": "none"}, "notes_on_the_results": {"notes": ["The plasma frequency is 5.63 eV along c, 5.35 along a and 3.34 along b, with a root mean square of 4.88. On their own k-mesh, these sums have 0.26 states per eV and atom at the Fermi level.", "The resistivity times λ is 14.1 × 10⁻¹⁶ Ω m² along c, 15.5 along a and 30.7 along b, with a harmonic mean of 17.8."]}, "run_times": {"this_property": ["r²SCAN single point with band energies, 7 runs (10 atoms, 240 k-points): from 12 s (bands at 96 k-points) to 53 s (bands at 1,368 k-points) on 16 vCPUs (Intel Xeon), summing to 2.9 min.", "BoltzTraP2, band interpolation and Boltzmann transport, 4 runs (10 atoms, 4 bands): from 6 s (96 irreducible k-points) to 14 s (1,368 irreducible k-points) on 4 vCPUs (Intel Xeon), summing to 35 s.", "Together these used 48 vCPU-minutes."]}}